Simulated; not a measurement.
{"formula": "Pd4Pt4Ga", "space_group": "I4/mmm", "property": "relaxed structure and formation energy", "method": {"name": "r²SCAN", "program": "dft", "known_error": "On alloys and other crystals with few anions or none in our tests, it missed measured formation enthalpies by 0.05 eV per atom and volumes by 1.5% on average. Its competing phases and elements may have used any of our builds. Put on one zero, their energies agreed within 0.13 meV per atom in nine of ten, but about one magnetic run in fifty ended in another state."}, "notes": ["A learned potential took the relaxation's first steps, and DFT finished it. No distortion of lower symmetry was looked for, except any that an order of spins or orbitals brings, so the crystal may be unstable against one.", "The values with spin–orbit coupling rest on a further run, with no atom moved. All the others leave it out.", "The hull is built from a list of measured and predicted phases of these elements, in the same method. Most of those were relaxed by a learned potential and then loosely by DFT, which in a few left the potential's cell as it was.", "In our tests the cohesive energies of 22 transition metals missed by 0.4 eV per atom on average, and a compound carries its elements' errors in proportion.", "The states at the Fermi level are averaged over about 0.1 eV.", "The formation energy is relative to fcc Pd (ferromagnetic in r²SCAN, unlike the real metal; the moments lower that metal by about 10 meV per Pd atom), fcc Pt and α-Ga.", "Our list of phases has no other structure of this formula, so none was compared."], "structure": {"cell": {"a": 8.298, "c": 3.892}, "sites": [["Pd", "8h", 0.3365, 0.3365, 0], ["Pt", "8i", 0.3311, 0, 0], ["Ga", "2a", 0, 0, 0]], "relaxed_in": "r²SCAN", "before_relaxation": {"source": "a calculated one from the Alexandria database", "space_group": "I4/mmm", "cell": {"a": 8.393, "c": 3.91}, "sites": [["Pd", "8h", 0.3361, 0.3361, 0], ["Pt", "8i", 0.3312, 0, 0], ["Ga", "2a", 0, 0, 0]]}}, "values": {"formation_energy_eV_per_atom": -0.24, "energy_above_hull_meV_per_atom": 2, "cohesive_energy_eV_per_atom": 4.9, "band_gap_eV": 0.0, "states_at_fermi_level_per_eV_per_atom": 1.03, "unenhanced_sommerfeld_coefficient_mJ_per_K2_per_mol_of_atoms": 2.42, "density_g_per_cm3": 15.81, "volume_Å3_per_atom": 14.89, "magnetic_order": "none", "formation_energy_with_spin_orbit_eV_per_atom": -0.238, "band_gap_with_spin_orbit_eV": 0.0, "states_at_fermi_level_with_spin_orbit_per_eV_per_atom": 0.99, "dimensions_of_bonding": 3, "is_polar": false, "nearest_neighbours_Å": {"Pd–Pd": 2.71, "Pd–Ga": 2.73, "Pt–Ga": 2.75}, "neighbours": {"Pd": "4 Pd (2 at 2.71 and 2 at 2.81 Å), 2 Ga at 2.73 Å and 6 Pt (4 at 2.75 and 2 at 2.79 Å) [cuboctahedron]", "Pt": "1 Ga at 2.75 Å, 6 Pd (4 at 2.75 and 2 at 2.79 Å) and 5 Pt (4 at 2.78 and 1 at 2.80 Å) [cuboctahedron]", "Ga": "8 Pd at 2.73 Å and 4 Pt at 2.75 Å [cuboctahedron]"}, "shortest_distances_of_other_pairs_Å": {"Ga–Ga": 3.89}, "lowest_mixture_of_other_formulas": [{"formula": "Pd3Pt5", "space_group": "R-3m", "share_of_atoms": 0.59, "formation_energy_eV_per_atom": -0.036, "structure_is_from": "Alexandria"}, {"formula": "Pd13Ga5", "space_group": "C2/m", "share_of_atoms": 0.309, "formation_energy_eV_per_atom": -0.558, "structure_is_from": "the Materials Project"}, {"formula": "Pt3Ga", "space_group": "P4/mbm", "share_of_atoms": 0.101, "formation_energy_eV_per_atom": -0.48, "structure_is_from": "the Materials Project"}], "energy_above_that_mixture_meV_per_atom": 2}, "notes_on_the_results": {"notes": ["The relaxed crystal is itself among the listed phases, one from Alexandria.", "No lower state came from starting with parallel or opposed spins."]}, "run_times": {"relaxation_and_ground_state": ["The learned potential PET-MAD, first guess at the structure, which DFT may not use (9 atoms): 16 s on 4 vCPUs (AMD EPYC).", "r²SCAN single point, 10 runs (9 atoms): from 9 s (81 k-points, spin-polarised) to 28 s (320 k-points, spin-polarised, light settings) on 4 vCPUs (AMD EPYC), summing to 2.4 min.", "r²SCAN single point, 8 runs (spin-polarised, light settings): from 6 s (18 atoms, 160 k-points) to 36 s (18 atoms, 180 k-points) on 16 vCPUs (AMD EPYC), summing to 1.8 min.", "r²SCAN relaxation (9 atoms, 320 k-points, 7 steps): 17 s on 4 vCPUs (AMD EPYC).", "r²SCAN single point with band energies (9 atoms, 320 k-points, bands at 159 k-points): 20 s on 4 vCPUs (AMD EPYC).", "r²SCAN single point with density of states (9 atoms, 192 k-points, 1,536-point k-mesh for the density of states): 21 s on 4 vCPUs (AMD EPYC).", "r²SCAN+SOC single point with density of states (9 atoms, 192 k-points, 1,536-point k-mesh for the density of states): 24 s on 16 vCPUs (AMD EPYC).", "Together these used 49 vCPU-minutes."]}}